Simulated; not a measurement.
{"film": "amorphous InGaZnO₄ of low density (4.75 g/cm³)", "defect": "one H in an oxygen vacancy", "method": "Plane-wave PAW DFT in VASP 6.6.1, with the potentials In_d, Ga_d_GW, Zn, O and H, at 450 eV, in a periodic amorphous cell of about 72 metal atoms, made self-consistent at the one k-point (¼, ¼, ¼). Each run begins with a rough one in PBEsol, which in a charged cell gives a BRMIX warning, as it starts from neutral atoms. Every run is a single point at a structure that r²SCAN relaxed in our DFT code, in a cell that a learned potential had quenched. A defect's structure is a minimum from a search about one site. It needn't be the lowest there, nor its charge the stable one. The cell has one defect for about 100 O, and a uniform background cancels any charge. Its O are matched to the perfect film's by the least movement, which also names any vacant site, and a distance from the defect is from the nearest of that site and its H. r²SCAN and LAK are meta-GGAs, and HSE06 is a screened hybrid. A quadrupole coupling, as NMR sees it, is C_Q = eQV_zz/h, where V_zz is the largest principal value in size of the electric field gradient at the nucleus, with the atoms at rest and no spin. η is that tensor's asymmetry, from 0 to 1, and near 1 the sign of C_Q means little. Q is 2.85783 for ²H, −25.58 for ¹⁷O, 772 for ¹¹⁵In, 107 for ⁷¹Ga and 122 for ⁶⁷Zn, in mb (Pyykkö, Mol. Phys. 116, 1328, 2018), the last good to 8%. The cores are frozen, so their polarisation is left out. The atoms described are any H, any hydroxyl's O, the nearest metal to any H on metal and, where electrons are trapped, the nearby metal or pair of metals whose spheres gain most s electrons in r²SCAN. Beside an H, those must also match the metals that hold the electrons in our DFT code. If that leaves no O or no metal, the most changed one is added, which is that within 4 Å whose 1s level the defect moves most, up or down. In, Ga and Zn count as bonded to O within 2.65, 2.35 and 2.5 Å, and to H within 2.45, 2.2 and 2.25, and H to O within 1.3.", "film's_making": "The film is modelled by 8 cubic, periodic and stoichiometric cells of 168 atoms, with no surface and no hydrogen of their own. A learned potential cooled each from a melt, at 10 K/ps from 1,900 to 700 K, in a swollen box that it then released, which left it less dense, with wider voids. r²SCAN relaxed the cells to zero pressure, though a cube keeps a shear stress of about 1 GPa, and aged them: it put a vacancy (neutral, and +2) or a proton at each O, or a hydride beside each metal atom, relaxed, undid that and relaxed again, and kept any form that was over 0.04 eV lower with no O–O or metal–metal bond. A wider search can still find lower ones. A sputtered or ALD film isn't made so, and its structure may differ.", "known_errors": "Against PySCF's r²SCAN with all electrons in 11 small molecules, the gradients at In, Ga and Zn were on average 10 to 12% too small with the usual potentials, and 2 to 4% with semicore ones, which free the next s and p shells. With either they were about 4% too small at O, and 3% too large at H. In four cells of amorphous InGaZnO₄, semicore potentials raised In's by 10%, Ga's by 9% and Zn's by 4%. No value here is corrected for that. In five defects' cells with the usual potentials, a cutoff of 600 eV or four k-points moved an element's in r²SCAN by under 1% on average. No larger cell was tried, and no second code has repeated a film.", "lab_check": "Against seven measured couplings of Zn, Ga and O in crystalline oxides and hydroxides, r²SCAN's median miss was 20%, which misses our bar of 15%, LAK's 20% and HSE06's 18%. r²SCAN's were 20 to 26% too small at three Ga, 43% at the one Zn, and up to 17% too large at three O. With semicore potentials, which we tried afterwards, its median miss was 18%. We found none at In or H, or in a film.", "series": "Quadrupole couplings: single H atoms in oxygen vacancies in amorphous InGaZnO₄ of low density (4.75 g/cm³)", "cell": {"name": "cell 4, site 97", "atoms_with_no_defect": "In24 Ga24 Zn24 O96", "side_Å": 13.71, "film's_density_g/cm³": 4.75}, "charge": "−1", "hydrogen_is": "H on metal", "metals_about_the_vacant_site_in_the_perfect_film": "In2Zn", "atoms_within_4_Å_of_the_defect_or_described_below,_by_their_numbers_in_this_cell,_xyz_in_Å": "the vacant site: 0.91 -0.63 -1.34; H 167: 0.00 0.00 0.00; Zn 71: 1.32 -0.21 0.78; In 18: 2.87 -0.20 -1.83; In 13: 0.68 -0.63 -3.47; Zn 55: -0.27 -2.42 0.25; O 76: -1.85 -1.59 -0.68; O 131: 1.65 -2.37 0.50; Ga 42: -2.42 -0.85 0.91; O 89: 2.88 0.68 0.05; O 145: -1.15 -1.70 2.06; O 140: -2.59 0.98 0.97; O 127: 3.59 -2.23 -1.85; O 137: 1.68 -0.58 2.62; O 74: 0.68 -2.82 -3.72; O 94: -1.24 -0.15 -3.90; Zn 50: 2.92 -3.49 -0.51; Ga 25: 0.24 -1.42 3.30; O 143: -1.95 2.27 -2.02; Ga 29: -3.07 1.85 -0.61", "about_this_form": ["Its H is bonded as at charge +1, and metals nearby trap the two further electrons. Except in Ga-rich films with no In, such forms nearly always lie over their site's form at +1 in HSE06, even with the Fermi level at the conduction edge."], "nuclei": [{"nucleus": "²H of atom 167", "is": "an H on metal", "neighbours_(and_how_many_O_each_metal_has)": "Zn at 1.55 Å (3 O); nearest O at 2.53 and 2.91 Å", "C_Q_MHz": {"r²SCAN": 0.068, "LAK": 0.071, "HSE06": 0.069}, "η": {"r²SCAN": 0.05, "LAK": 0.06, "HSE06": 0.06}}, {"nucleus": "¹⁷O of atom 76", "is": "the most changed O within 4 Å", "neighbours_(and_how_many_O_each_metal_has)": "Ga at 1.83 Å (4 O), Ga at 1.87 Å (4 O), Zn at 2.02 Å (4 O)", "from_the_defect_Å": 2.53, "in_the_perfect_film": "Ga at 1.88 Å (4 O), Ga at 1.94 Å (4 O), In at 2.21 Å (5 O), Zn at 2.23 Å (4 O)", "moved_from_there_Å": 0.11, "in_the_perfect_film_in_r²SCAN": {"C_Q_MHz": 3.94, "η": 0.56}, "C_Q_MHz": {"r²SCAN": 4.51, "LAK": 4.28, "HSE06": 4.63}, "η": {"r²SCAN": 0.54, "LAK": 0.54, "HSE06": 0.58}}, {"nucleus": "⁶⁷Zn of atom 71", "is": "the nearest metal to an H on metal", "neighbours": "O at 1.91, 1.94 and 2.21 Å; H at 1.55 Å; nearest metal Zn at 2.77 Å", "from_the_defect_Å": 1.55, "in_the_perfect_film": "O at 1.90, 1.94, 2.05 and 2.06 Å; nearest metal Zn at 2.77 Å", "moved_from_there_Å": 0.39, "in_the_perfect_film_in_r²SCAN": {"C_Q_MHz": 35.3, "η": 0.34}, "C_Q_MHz": {"r²SCAN": 36.5, "LAK": 36.9, "HSE06": 37.3}, "η": {"r²SCAN": 0.79, "LAK": 0.77, "HSE06": 0.82}}, {"nucleus": "¹¹⁵In of atom 13", "is": "a metal with a share of the trapped electrons", "neighbours": "O at 2.02, 2.20 and 2.24 Å; nearest metal In at 2.77 Å", "from_the_defect_Å": 2.14, "in_the_perfect_film": "O at 1.99, 2.09, 2.15, 2.21 and 2.37 Å; nearest metal Ga at 3.12 Å", "moved_from_there_Å": 1.71, "s_electrons_gained_in_r²SCAN": 0.16, "in_the_perfect_film_in_r²SCAN": {"C_Q_MHz": -244, "η": 0.53}, "C_Q_MHz": {"r²SCAN": -417, "LAK": -418, "HSE06": -444}, "η": {"r²SCAN": 0.68, "LAK": 0.67, "HSE06": 0.67}}, {"nucleus": "¹¹⁵In of atom 18", "is": "a metal with a share of the trapped electrons", "neighbours": "O at 2.06, 2.08 and 2.15 Å; nearest metal In at 2.77 Å", "from_the_defect_Å": 2.06, "in_the_perfect_film": "O at 2.02, 2.07, 2.08 and 2.10 Å; nearest metal Zn at 2.78 Å", "moved_from_there_Å": 0.09, "s_electrons_gained_in_r²SCAN": 0.07, "in_the_perfect_film_in_r²SCAN": {"C_Q_MHz": 340, "η": 0.72}, "C_Q_MHz": {"r²SCAN": -243, "LAK": -248, "HSE06": -257}, "η": {"r²SCAN": 0.43, "LAK": 0.41, "HSE06": 0.45}}], "other_atoms_within_4_Å": {"columns": "the atom (and its neighbours), its distance from the defect in Å, C_Q in MHz in the perfect film in r²SCAN, the same here in r²SCAN, LAK and HSE06, and η here in r²SCAN", "rows": ["Zn 55 (4 O) 2.45 38.1 30.0 30.6 30.4 0.55", "O 131 (Zn4) 2.64 -2.43 -2.93 -2.83 -3.01 0.49", "Ga 42 (4 O) 2.72 15.5 14.9 15.0 15.5 0.57", "O 89 (InGaZn) 2.75 -4.73 -5.35 -4.95 -5.61 0.82", "O 145 (Ga2Zn) 2.91 4.22 -4.09 -3.84 -4.26 0.66", "O 140 (InGa2) 2.93 4.84 5.05 4.69 5.24 0.32", "O 127 (InGaZn) 3.16 5.56 5.32 4.86 5.52 0.38", "O 137 (GaZn2) 3.17 4.68 4.40 4.13 4.53 0.78", "O 74 (In2Ga) 3.24 6.06 5.95 5.55 6.21 0.47", "O 94 (InZn2) 3.38 5.52 5.45 4.94 5.69 0.64", "Zn 50 (4 O) 3.59 11.7 11.5 11.6 11.8 0.53", "Ga 25 (4 O) 3.60 -23.2 21.4 21.6 22.4 0.83", "O 143 (Ga2Zn) 3.61 -4.66 -4.82 -4.55 -4.98 0.77", "Ga 29 (4 O) 3.64 16.1 16.2 16.1 16.9 0.72"]}, "run_times": ["r²SCAN ground state, with core levels and field gradients, in VASP, 2 runs (168 atoms): 566 to 883 s each on 16 vCPUs (Intel Xeon).", "LAK ground state, with core levels and field gradients, in VASP (168 atoms): 1,473 s on 16 vCPUs (Intel Xeon).", "HSE06 ground state, with core levels and field gradients, in VASP (168 atoms): 4,352 s on 16 vCPUs (AMD EPYC)."]}